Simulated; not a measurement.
{"formula": "ScZr3Sb2", "space_group": "I4mm", "property": "Mössbauer parameters", "of": {"nucleus": "121Sb"}, "method": {"name": "r²SCAN", "program": "dft", "known_error": "In our tests its isomer shifts missed 16 measured ones by 0.5 mm/s on average, and its quadrupole couplings missed 83 measured ones of various elements, three of them Sb's, by 10% in the median."}, "notes": ["The parameters are for atoms at rest. Velocities are for the γ ray of 37.13 keV. The coupling is eQVzz, for the ground level's tabulated quadrupole moment Q of −543 mb (Stone, IAEA, INDC(NDS)-0833, 2021). A site's number counts its element's sites in the structure's order.", "The isomer shift is against InSb, from the density at the nucleus by a straight line that is fitted to the measured shifts of 16 sites. In our tests that line put InSb itself at +0.47 mm/s, and not at zero. How well it ranks similar crystals hasn't been tested.", "Spin–orbit coupling is left out, which can move the gradients at and beside Sb. In our tests it moved some heavy elements' by next to nothing, and Bi's in Bi₂Se₃ by over half."], "structure": {"cell": {"a": 4.142, "c": 15.957}, "sites": [["Sc", "2a", 0, 0, 0], ["Zr", "2a", 0, 0, 0.3524], ["Zr", "4b", 0, 0.5, 0.1776], ["Sb", "2a", 0, 0, 0.5373], ["Sb", "2a", 0, 0, 0.8166]], "relaxed_in": "r²SCAN", "starting_structure": "a calculated one, made by putting other elements into a structure from the Materials Project or the Crystallography Open Database and relaxing it with the learned potential PET-OMat"}, "values": {"sites": {"Sb1": {"isomer_shift_mm_per_s": 2.18, "quadrupole_coupling_mm_per_s": 0.15, "Vzz_1e21_V_per_m2": -0.35, "asymmetry": 0, "Vzz_axis": "along c (towards a neighbouring Zr)"}, "Sb2": {"isomer_shift_mm_per_s": 2.35, "quadrupole_coupling_mm_per_s": 0.64, "Vzz_1e21_V_per_m2": -1.46, "asymmetry": 0, "Vzz_axis": "along c (towards a neighbouring Sc)"}}, "mean_isomer_shift_mm_per_s": 2.26}, "ground_state": {"method": "r²SCAN", "program": "dft", "energy_above_hull_meV_per_atom": 3, "magnetic_order": "none"}, "notes_on_the_results": {"notes": ["By Löwdin's projections, Sb1's valence shell holds 1.50 s and 3.93 p electrons, of which the p orbital along the axis of Vzz holds 1.30 electrons, and the two across it 1.31 each on average; Sb2's valence shell holds 1.47 s and 3.79 p electrons, of which the p orbital along the axis of Vzz holds 1.29 electrons, and the two across it 1.25 each on average. These counts move charge from anions to cations, so they compare only between sites with like neighbours, and to about 0.03 electron. In our tests an imbalance of under 0.2 electron followed the gradient poorly. In a few test crystals an s electron was worth about −19 mm/s of shift, and a p electron +1."]}, "run_times": {"this_property": ["r²SCAN single point with electric field gradients (6 atoms, 3,087 k-points): 16 s on 16 vCPUs (AMD EPYC).", "r²SCAN single point with electric field gradients (6 atoms, 1,600 k-points): 26 s on 4 vCPUs (AMD EPYC).", "r²SCAN single point (6 atoms, 800 k-points): 18 s on 4 vCPUs (AMD EPYC).", "Together these used 7.2 vCPU-minutes."]}}